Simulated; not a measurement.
{"formula": "K2PrI5", "space_group": "Pnma", "property": "electronic permittivity and Born charges", "method": {"name": "HSE06 perturbation theory, with the ions held, on the structure from r²SCAN+rVV10", "program": "our DFT code", "known_error": "In our tests of HSE06 on 19 crystals without moments, the electronic permittivity was typically 2% from the measured one, and at worst 35% too low, but no tested crystal had 4f in the core."}, "notes": ["The indices and the reflectance, at normal incidence, hold well below the gap and above the vibrations, and the polarisability is by Clausius and Mossotti's relation. A single permittivity is a mean over directions, and the single index and the reflectance follow from the mean electronic permittivity. The principal indices are listed lowest first, and the birefringence is their spread.", "Tensors have x along a and y in the plane of a and b, and a Born tensor is that of the atom at its site's listed position, with a row for each direction of the field. An element's sites are numbered in the structure's order.", "The structure's stability wasn't tested in HSE06.", "The values leave out spin–orbit coupling.", "The remaining notes are on the crystal's structure and ground state.", "Pr is calculated as trivalent, with its 4f electrons held in the core, so their moment and levels are left out. Its PAW file is pslibrary's, regenerated with an added f projector that was set by agreement with VASP.", "The gap in r²SCAN+rVV10 is usually too narrow, but the 4f levels that are left out, above all Pr's and Tb's, can really lie inside a wide gap, and make the real one narrower still.", "With spin–orbit coupling a gap in r²SCAN+rVV10 is usually too narrow, so it needn't be nearer the real one than the gap without.", "The ground state's values with spin–orbit coupling are our DFT code's without it, plus the changes that VASP finds in r²SCAN, since our DFT code can't add it with our PAW files that hold 4f electrons in the core."], "caution": "Some of these results are doubtful; see the notes after them.", "values": {"electronic_permittivity": 3.85, "refractive_index": 1.96, "principal_refractive_indices": [1.936, 1.96, 1.991], "birefringence": 0.055, "reflectance_below_the_gap": 0.106, "electronic_polarisability_Å3_per_formula_unit": 36.6, "electronic_permittivity_tensor": [[3.75, 0, 0], [0, 3.96, 0], [0, 0, 3.84]], "born_charges_e": [{"site": "K", "mean": 1.27, "tensor": [[1.31, 0.04, -0.09], [-0.01, 1.25, -0.03], [0.01, -0.12, 1.27]]}, {"site": "Pr", "mean": 3.68, "tensor": [[3.39, 0, -0.21], [0, 4.16, 0], [-0.28, 0, 3.49]]}, {"site": "I1", "mean": -1.23, "tensor": [[-0.98, 0, -0.06], [0, -1.02, 0], [-0.06, 0, -1.69]]}, {"site": "I2", "mean": -1.26, "tensor": [[-1.47, 0, 0.47], [0, -1.01, 0], [0.42, 0, -1.3]]}, {"site": "I3", "mean": -1.24, "tensor": [[-1.81, 0, -0.2], [0, -0.96, 0], [-0.35, 0, -0.95]]}, {"site": "I4", "mean": -1.25, "tensor": [[-0.87, -0.04, -0.24], [-0.07, -1.84, 0.25], [-0.26, 0.21, -1.04]]}]}, "structure": {"cell": {"a": 14.179, "b": 9.82, "c": 9.051}, "sites": [["K", "8d", 0.1727, 0.0048, 0.0622], ["Pr", "4c", 0.0067, 0.25, 0.5834], ["I", "4c", 0.0048, 0.25, 0.941], ["I", "4c", 0.1863, 0.25, 0.3701], ["I", "4c", 0.2876, 0.25, 0.8373], ["I", "8d", 0.0776, 0.5471, 0.6736]], "relaxed_in": "r²SCAN+rVV10", "starting_structure": "a calculated one from the Materials Project"}, "ground_state": {"method": "r²SCAN+rVV10", "program": "our DFT code", "energy_above_hull_meV_per_atom": 0, "magnetic_order_without_4f_moments": "none"}, "notes_on_the_results": {"notes": ["The field's k-mesh was a little too coarse. So HSE06's response is corrected by two thirds of the change that r²SCAN shows from that mesh to a converged one, since HSE06's electronic permittivity changed by about that share in our tests. Uncorrected, the mean electronic permittivity is 3.81.", "The remaining notes are on the crystal's structure and ground state.", "The ground state's band edges weren't searched for again with spin–orbit coupling, so its gap with that may be too wide."]}, "run_times": {"this_property": ["Our DFT code, HSE06 single point (32 atoms, 4 k-points): 8.9 min on 16 vCPUs (Intel Xeon).", "Our DFT code, HSE06 DFPT permittivity and Born charges with their ground state (32 atoms, 4 k-points): 38 min on 32 vCPUs (Intel Xeon).", "Our DFT code, r²SCAN DFPT permittivity and Born charges with their ground state, 2 runs (32 atoms): 9.3 min (4 k-points) and 20 min (8 k-points, 48-point k-mesh for the field's response in a reduced basis) on 16 vCPUs (Intel Xeon).", "Together these used 31 vCPU-hours."]}}